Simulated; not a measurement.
{"formula": "NaCeSe2", "space_group": "R-3m", "property": "electronic permittivity and Born charges", "method": {"name": "HSE06 perturbation theory, with the ions held, on the structure from r²SCAN+rVV10, in its magnetic order", "program": "dft", "known_error": "In our tests of HSE06 on 15 magnetic insulators, beside four in which it gave no value or didn't finish, the electronic permittivity was typically 6% from the measured one, and no crystal's mean error was much over 10%, except in two compounds of Eu, whose values were 20 and 51% too high."}, "notes": ["The indices and the reflectance, at normal incidence, hold well below the gap and above the vibrations, and the polarisability is by Clausius and Mossotti's relation. A single permittivity is a mean over directions, and the single index and the reflectance follow from the mean electronic permittivity. The principal indices are listed lowest first, and the birefringence is their spread.", "Tensors have x along a and y in the plane of a and b, and a Born tensor is that of the atom at its site's listed position, with a row for each direction of the field.", "The structure's stability wasn't tested in HSE06.", "The remaining notes are on the crystal's structure and ground state.", "r²SCAN leaves the 4f electron of trivalent Ce at the Fermi level, which can make an insulator a metal. A partly filled 4f shell has several states in r²SCAN, and a calculation can end in one that is up to 0.1 eV per atom above the lowest.", "r²SCAN+rVV10 can choose the wrong magnetic order, or give one to a crystal that really has none."], "caution": "Some of these results are doubtful; see the notes after them.", "structure": {"cell": {"a": 4.301, "c": 20.525}, "sites": [["Na", "3a", 0, 0, 0], ["Ce", "3b", 0, 0, 0.5], ["Se", "6c", 0, 0, 0.2467]], "relaxed_in": "r²SCAN+rVV10", "starting_structure": "a calculated one from the Materials Project"}, "values": {"electronic_permittivity": 5.3, "refractive_index": 2.3, "principal_refractive_indices": [2.13, 2.383, 2.383], "birefringence": 0.253, "reflectance_below_the_gap": 0.155, "electronic_polarisability_Å3_per_formula_unit": 15.4, "electronic_permittivity_tensor": [[5.68, 0, 0], [0, 5.68, 0], [0, 0, 4.54]], "born_charges_e": [{"site": "Na", "mean": 1.3, "tensor": [[1.14, 0, 0], [0, 1.14, 0], [0, 0, 1.62]]}, {"site": "Ce", "mean": 3.59, "tensor": [[4.31, 0, 0], [0, 4.31, 0], [0, 0, 2.16]]}, {"site": "Se", "mean": -2.44, "tensor": [[-2.72, 0, 0], [0, -2.72, 0], [0, 0, -1.89]]}]}, "ground_state": {"method": "r²SCAN+rVV10", "program": "dft", "energy_above_hull_meV_per_atom": 0, "magnetic_order": "ferromagnetic", "kind_of_order_is_decided_in_this_method": false}, "notes_on_the_results": {"notes": ["Where the gap without exact exchange is narrow or closed, as it is here, HSE06's electronic permittivity can be far off.", "The remaining notes are on the crystal's structure and ground state.", "The magnetic order is undecided, since the lowest states are too close to rank with confidence.", "The gap depends on the order: in r²SCAN+rVV10 and on the same k-points, another state, with opposed spins and no net moment, has a gap that is 0.09 eV wider.", "Beside the open 4f shell of trivalent Ce, the gap in r²SCAN+rVV10 usually opens at the 4f levels, and one of this size was typically a third of HSE06's in our tests."]}, "run_times": {"this_property": ["HSE06 single point (4 atoms, 108 k-points, spin-polarised): 41 s on 16 vCPUs (AMD EPYC).", "HSE06 DFPT permittivity and Born charges with their ground state (4 atoms, 108 k-points, 144-point k-mesh for the field's response in a reduced basis, 400-point k-mesh for the sum of the electric susceptibility, 3×3×3 k-mesh for the exact exchange in that response, spin-polarised): 11 min on 32 vCPUs (AMD EPYC).", "Together these used 6.0 vCPU-hours."]}}